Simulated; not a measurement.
{"material": "amorphous B₃₅C₂₈N₂₇H₁₀ at 2.895 g/cm³", "family": "covalent amorphous films", "design": {"base": "B", "second": "N", "second_percent": 27, "third": "H", "third_percent": 10, "fourth": "C", "fourth_percent": 28, "packing": 89}, "nominal_atomic_percent": {"B": 35.0, "C": 28.0, "H": 10.0, "N": 27.0}, "method": "One cell of this glass, which learned potentials quenched from the melt and DFT then relaxed. One cell's values scatter about the glass's. Springs hindered gas molecules from forming while it was hot, and where there is Si they also hinder any O from bonding to C or H. The density is an input. So fast a quench leaves far more dangling bonds than a real film has, and the composition may really crystallise or unmix. VASP then calculated the cells in r²SCAN+rVV10 at one k-point, without spin. A cell counts as relaxed if no force is over 0.15 eV/Å. A learned potential proposes how the ions follow a strain or a field, and directions in which it slides are pinned. That can leave one cell's modulus a fifth too high. The moduli are Voigt's averages, an upper bound. Neighbours are counted within 0.4 Å of the sum of their covalent radii but not across four-membered rings, and their means are over the atoms other than hydrogen. The mean bond length averages each kind of bond's median, and leaves out bonds to hydrogen. The formation energy is from the elements' crystals and molecules, whose runs had their own cutoff and k-meshes, with no correction. The electrons' responses are plain r²SCAN's. The spectrum is of independent electrons on a finer mesh, with the empty bands raised by HSE06's shift. The index is at 633 nm, from ε∞ in a finite field, with that spectrum's dispersion. A defect's absorption can pull a cell's index below √ε∞.", "check_against_measurements": {"summary": "Against measurements on deposited films, at their measured densities, this method's mean error, and its root-mean-square error in a change, were: Young's modulus 15% high and 31% (9 cases, and 4 with no value); index 31% high and 76% (10 cases, and 7 with no value); dielectric constant κ 4% low and 23% (13 cases, and 1 with no value). Over amorphous materials of all sorts, they were 1% high and 2% for 50 bond lengths, and 1% high and 13% for 53 coordination numbers. The index did no better than predicting no change. No formation energy or thermal conductivity was compared.", "properties": {"Young's modulus": {"bar": "missed, with an error in a change of 31%, against a bar of 22% and 143% for predicting no change", "least_change_taken_as_resolved": "37%"}, "dielectric constant κ": {"bar": "missed, with an error in a change of 23%, against a bar of 15% and 40% for predicting no change", "least_change_taken_as_resolved": "27%"}, "mean bond length": {"bar": "missed, with an error in a change of 2.7% among films, against a bar of 2% and 22% for predicting no change", "least_change_taken_as_resolved": "4%"}, "mean coordination number": {"bar": "missed, with an error in a change of 13% (15% among films), against a bar of 10% and 69% for predicting no change", "least_change_taken_as_resolved": "17%"}}, "failed": {"refractive index": "an error in a change of 76%, against a bar of 3.5% and 18% for predicting no change"}}, "atoms_in_the_cell": {"B": 39, "C": 31, "H": 11, "N": 30}, "density_g_per_cm3": 2.895, "youngs_modulus_gpa": 431.083, "mean_coordination": 3.6, "mean_bond_length_angstrom": 1.532, "formation_energy_ev_per_atom": -0.228, "pressure_gpa": 17.705, "refractive_index": 2.698, "bulk_modulus_gpa": 279.95, "shear_modulus_gpa": 173.354, "electronic_dielectric_constant": 7.78, "hse06_gap_between_levels_at_gamma_ev": 1.055, "failures": ["It gave no ions' response. The learned potential, which proposes the ions' moves, kept sliding into other minima."], "structure_from_the_learned_potential": {"cubic_cell_side_angstrom": 8.891, "positions_angstrom": {"B": [[0.951, 2.566, 4.608], [2.258, 7.598, 1.514], [3.824, 2.689, 2.324], [6.973, 8.248, 3.118], [6.49, 3.71, 8.281], [2.726, 5.388, 2.736], [7.463, 1.643, 3.963], [5.453, 1.779, 0.314], [8.778, 2.7, 8.722], [1.628, 0.74, 3.075], [1.765, 3.681, 0.875], [1.146, 0.856, 0.751], [3.667, 2.96, 8.499], [6.912, 4.535, 6.153], [1.409, 0.366, 5.362], [0.222, 2.614, 2.323], [7.021, 4.86, 3.665], [7.558, 0.831, 1.335], [5.946, 7.223, 6.962], [4.103, 4.384, 0.871], [3.928, 3.558, 3.805], [4.911, 6.306, 2.078], [6.649, 0.441, 7.812], [1.753, 6.022, 8.496], [0.039, 4.552, 7.919], [2.806, 8.296, 8.029], [0.352, 5.054, 5.242], [6.437, 2.597, 2.593], [4.739, 5.834, 4.535], [7.848, 2.151, 6.424], [0.001, 7.606, 0.534], [2.483, 4.89, 5.286], [1.219, 7.139, 3.9], [1.525, 2.818, 6.567], [3.484, 0.378, 1.414], [7.143, 6.697, 1.052], [5.024, 7.657, 0.158], [1.264, 7.189, 6.376], [7.829, 6.451, 7.276]], "C": [[4.144, 1.136, 7.034], [5.313, 3.488, 4.58], [7.782, 7.045, 2.457], [5.012, 8.722, 4.67], [7.871, 3.987, 0.103], [6.04, 4.761, 4.833], [0.748, 0.679, 7.421], [3.478, 4.254, 6.472], [0.119, 4.29, 2.496], [4.505, 4.905, 7.357], [7.23, 7.322, 6.099], [5.145, 1.223, 4.823], [4.887, 6.133, 7.007], [1.635, 4.49, 8.35], [7.891, 4.353, 1.513], [5.226, 2.136, 1.772], [5.573, 7.972, 3.685], [4.446, 1.853, 5.883], [4.965, 4.111, 8.495], [3.698, 8.778, 6.852], [4.464, 6.676, 5.793], [8.309, 5.091, 6.613], [4.01, 8.068, 5.589], [0.478, 8.585, 6.373], [6.703, 4.238, 2.299], [8.724, 6.536, 3.315], [8.57, 5.112, 3.747], [0.231, 2.103, 7.341], [7.796, 8.665, 5.805], [5.932, 2.203, 4.184], [4.203, 3.196, 5.566]], "H": [[5.798, 4.441, 1.773], [7.233, 6.707, 5.218], [3.104, 7.984, 4.995], [1.193, 5.564, 1.512], [3.179, 7.267, 3.331], [8.678, 0.042, 3.942], [3.024, 6.487, 6.959], [8.011, 3.413, 4.771], [6.723, 0.097, 2.036], [5.853, 2.784, 6.547], [2.746, 1.891, 5.02]], "N": [[1.239, 2.088, 3.262], [5.714, 6.8, 1.009], [3.604, 8.052, 0.513], [0.804, 2.386, 0.916], [2.254, 6.934, 7.468], [1.882, 1.717, 5.539], [7.888, 6.808, 8.722], [7.717, 0.157, 4.248], [1.303, 3.863, 5.367], [4.26, 1.64, 8.323], [1.25, 6.884, 0.687], [2.068, 0.231, 1.781], [5.766, 8.241, 7.941], [1.448, 4.669, 2.016], [6.723, 3.214, 6.867], [2.363, 6.868, 2.863], [2.579, 3.539, 7.462], [7.783, 1.889, 2.447], [8.754, 0.08, 0.93], [3.854, 5.425, 1.747], [7.207, 0.799, 6.552], [1.474, 8.653, 4.11], [5.018, 6.749, 3.399], [6.77, 1.292, 0.088], [1.454, 6.291, 5.244], [3.152, 3.254, 1.001], [3.333, 4.927, 4.039], [8.298, 2.45, 4.936], [1.711, 0.449, 8.28], [4.199, 1.237, 2.202]]}}, "structure_relaxed_by_dft": {"cubic_cell_side_angstrom": 8.891, "positions_angstrom": {"B": [[0.95, 2.575, 4.615], [2.245, 7.598, 1.523], [3.806, 2.682, 2.267], [6.998, 8.261, 3.106], [6.506, 3.736, 8.3], [2.699, 5.391, 2.709], [7.489, 1.629, 3.962], [5.423, 1.738, 0.322], [8.761, 2.7, 8.737], [1.661, 0.763, 3.076], [1.755, 3.678, 0.868], [1.13, 0.856, 0.736], [3.677, 2.941, 8.501], [6.907, 4.551, 6.167], [1.434, 0.372, 5.375], [0.216, 2.575, 2.316], [7.016, 4.844, 3.689], [7.55, 0.813, 1.32], [5.959, 7.213, 6.952], [4.09, 4.384, 0.86], [4.006, 3.644, 3.636], [4.888, 6.311, 2.057], [6.648, 0.438, 7.826], [1.776, 6.03, 8.487], [0.035, 4.551, 7.916], [2.808, 8.269, 8.03], [0.368, 5.075, 5.25], [6.416, 2.578, 2.606], [4.692, 5.837, 4.522], [7.841, 2.16, 6.445], [0.017, 7.597, 0.489], [2.507, 4.873, 5.284], [1.205, 7.165, 3.915], [1.509, 2.831, 6.591], [3.464, 0.385, 1.384], [7.127, 6.638, 1.048], [5.04, 7.66, 0.154], [1.249, 7.193, 6.365], [7.839, 6.439, 7.268]], "C": [[4.113, 1.11, 7.045], [5.253, 3.501, 4.6], [7.776, 7.044, 2.45], [5.027, 8.73, 4.669], [7.878, 3.995, 0.116], [6.037, 4.779, 4.85], [0.756, 0.689, 7.419], [3.483, 4.246, 6.495], [0.115, 4.336, 2.497], [4.525, 4.904, 7.372], [7.245, 7.315, 6.1], [5.186, 1.227, 4.843], [4.923, 6.115, 6.993], [1.636, 4.483, 8.351], [7.905, 4.349, 1.538], [5.214, 2.115, 1.769], [5.588, 7.974, 3.683], [4.465, 1.862, 5.928], [4.979, 4.089, 8.511], [3.674, 8.766, 6.825], [4.417, 6.659, 5.793], [8.336, 5.073, 6.602], [4.007, 8.066, 5.557], [0.471, 8.598, 6.363], [6.699, 4.187, 2.342], [8.691, 6.558, 3.335], [8.573, 5.097, 3.748], [0.224, 2.111, 7.358], [7.803, 8.669, 5.811], [5.905, 2.215, 4.191], [4.303, 3.205, 5.72]], "H": [[5.818, 4.453, 1.791], [7.264, 6.72, 5.199], [3.115, 7.971, 4.944], [1.189, 5.571, 1.486], [3.173, 7.232, 3.335], [8.718, 0.064, 3.987], [3.03, 6.513, 6.881], [8.004, 3.413, 4.775], [6.683, 0.079, 2.018], [5.857, 2.807, 6.61], [2.757, 1.916, 5.081]], "N": [[1.251, 2.114, 3.263], [5.704, 6.773, 0.996], [3.615, 8.057, 0.512], [0.788, 2.383, 0.926], [2.245, 6.925, 7.443], [1.867, 1.73, 5.549], [7.898, 6.772, 8.72], [7.734, 0.154, 4.262], [1.319, 3.874, 5.366], [4.217, 1.599, 8.344], [1.271, 6.893, 0.671], [2.046, 0.237, 1.769], [5.79, 8.227, 7.941], [1.439, 4.681, 2.003], [6.741, 3.229, 6.885], [2.333, 6.87, 2.869], [2.579, 3.542, 7.473], [7.775, 1.866, 2.461], [8.732, 0.074, 0.871], [3.816, 5.442, 1.707], [7.202, 0.801, 6.565], [1.48, 8.681, 4.11], [4.998, 6.757, 3.386], [6.754, 1.302, 0.098], [1.453, 6.297, 5.232], [3.14, 3.243, 0.988], [3.344, 4.914, 4.017], [8.292, 2.45, 4.937], [1.728, 0.461, 8.263], [4.171, 1.219, 2.231]]}}, "run_times": ["melt and quenches on learned NEPs in LAMMPS, and an anneal on PET-MAD-S 1.6, 6 runs (108 to 111 atoms): 6,543 to 6,775 s each on 4 vCPUs (AMD EPYC).", "r²SCAN+rVV10 relaxation in VASP, 5 runs (108 to 111 atoms): 376 to 1,231 s each on 16 vCPUs (AMD EPYC, Intel Xeon).", "r²SCAN response to a field in VASP, 3 runs (109 to 111 atoms): 729 to 1,214 s each on 16 vCPUs (AMD EPYC).", "r²SCAN+rVV10 force constants in VASP, 2 runs (109 to 111 atoms): 737 to 2,155 s each on 16 vCPUs (AMD EPYC).", "r²SCAN+rVV10 elastic constants in VASP, 4 runs (108 to 111 atoms): 806 to 1,232 s each on 16 vCPUs (AMD EPYC).", "HSE06 levels in VASP, 3 runs (109 to 111 atoms): 43 to 93 s each on 16 vCPUs (AMD EPYC, Intel Xeon).", "r²SCAN optical spectrum in VASP, 3 runs (109 to 111 atoms): 192 to 445 s each on 16 vCPUs (AMD EPYC, Intel Xeon).", "r²SCAN+rVV10 force constants in VASP, with no result: 550 s on 16 vCPUs (AMD EPYC).", "r²SCAN+rVV10 elastic constants in VASP, with no result: 404 s on 16 vCPUs (AMD EPYC)."]}